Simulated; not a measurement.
{"title": "On amorphous AlOF, Hacac hands one acac to one Al atom, and leaves with one of the surface's halogen atoms", "sort": "barrier of a ligand exchange", "process": "A model of a step in thermal atomic layer etching. Materials and reagents are varied systematically, so this pair needn't be a known or workable etch.", "equation": "F* + Hacac → acac* + HF", "notation": "A star marks what is bound to the surface. Each gas is the one written molecule, though some would condense or form dimers, as those of Al and Ga do strongly. acac is acetylacetonate.", "surface": "amorphous AlOF. The reacting atom is one of the top Al atoms, chosen for its bonds to F. It starts with 4 F and 2 O as neighbours, of which 1 F is terminal. Only paths that hand the ligand to that atom were searched. A deeper search found a form 0.21 eV lower in r²SCAN+rVV10, from which no path was sought.", "series": [{"series": "On fluorides and fluorinated surfaces, Hacac hands one acac to a metal atom, and leaves with one of the surface's halogen atoms", "what_changes": "the surface", "here": "amorphous AlOF"}, {"series": "On amorphous AlOF, HL hands one L to one Al atom, and leaves with one of the surface's halogen atoms", "what_changes": "the ligand L", "here": "acac"}], "method": {"slab": "The slab is the lowest of 16 melts that were quenched within about 25 ps by the learned potential PET-MAD with D3(BJ). Both its sides were relaxed in r²SCAN+rVV10 before its lowest atoms were held. For this record DFT relaxed all but the 50 held atoms of the slab's 108 (Al₃₆O₃₆F₃₆), in a periodic cell of 11.80 by 11.80 Å at 90° (1.39 nm²) that is 27.5 Å high.", "dft": "Plane-wave PAW DFT, with a cutoff of 570 eV (around which the plane waves fade out), the Γ point alone, Gaussian smearing of 0.02 eV and a dipole correction. Each gas is one molecule in a box, at the same cutoff. Structures were converged on r²SCAN+rVV10's own forces, to 0.03 eV/Å unless a doubt says otherwise, by our optimiser, in which a learned potential only chooses the next point. Each energy is then a single point with a search for lower electronic states, magnetic ones included. The values in HSE06-D3(BJ), rev-vdW-DF2, RPBE and ωB97M-V are such single points on r²SCAN+rVV10's structures, and not those methods' own minima or saddles. RPBE has no dispersion term, so can put a state that dispersion binds, as it does a large adsorbed molecule, far too high.", "search": "Paths were searched with the potential PET-MAD (PET-MAD-S 1.6, learned from r²SCAN without spin), with D3(BJ) added. From 30 choices of reacting atoms it relaxed 160 poses with the bonds half made, tried to climb from 32 of them to saddles, and drove the bonds from 20 other starts, and found 5 paths, repeats included. The choices were of these sorts: H goes to a terminal F of the same Al atom; H goes to a bridging F of the same Al atom; H goes to a terminal F that isn't bonded to that Al atom; H goes to a bridging F that isn't bonded to that Al atom. 3 of the lowest paths were then tried in DFT. The record gives one that runs downhill from the gas if there is one, and otherwise the lowest, preferring those without side reactions. Each saddle has a negative curvature in DFT, and was followed down on both sides. A lower path, or another reaction altogether, may exist. Any barrier between the gas and the path's start wasn't searched for in DFT. Where a path's products lie above its saddle, it was ranked mostly by their energy in the potential. The potential also searched for deeper bound states, from about 30 starts in which the ligand had already passed. By the potential, none was deep enough for its rise to the products to exceed the path's largest. DFT relaxed the adsorbed complex from a given start, which was adapted from a like gas's structure on this face.", "zero_point_terms": "They are harmonic, from the vibrations of 12 atoms at and around the reacting bonds, with all the others held. None is given for a value whose free molecule isn't wholly among those atoms.", "warnings": "The optimiser's points go through the program's interface for dynamics, which can warn of a trajectory's energy whenever the search jumps to an unrelated structure. A real change of electronic state at a given structure shows against its single point, and is then listed as a doubt."}, "known_errors": ["This sort missed our check against the temperatures at which chlorosilanes begin to exchange Cl for F on fluoride powders, which tests only an order. Over 14 cases, the path's highest point over the free reagent in r²SCAN+rVV10 put 16 of 22 like pairs (73%) in the measured order, where the mark was 75% and chance gives 50%. No other reagent or sort of surface was tested. Si(CH₃)₄, which doesn't react, lay above SiCl₄ on 5 of the 5 fluorides that have both values, where the mark was 5 of 6. No single step's measured barrier was found.", "A search with twice the effort and another seed led DFT to a highest saddle or a product over 0.1 eV lower in 8 of 28 repeated cases (by up to 1.19 eV), and to another sort of outcome in 3. On bare oxides alone, it found a lower one in 4 of 7. A finer k-mesh changed 14 cases' energies by 0.003 eV on average (0.4% of their mean size), and by at most 0.01.", "Molecules and crystals passed our check of the changes between like cases, against measured or tabulated enthalpies, which include the vibrations that these energies lack. r²SCAN+rVV10's mean errors, with their shares of the enthalpies' mean size, were 0.17 eV (5%) for 19 sublimations of halides, 0.10 eV (9%) for 13 gaseous dimers and adducts, 0.31 eV (33%) for 9 gas reactions that each exchange two to four F for Cl (half of it from InF₃ alone) and 0.33 eV (35%) for 4 reactions that form gaseous acetylacetonates. In the first two groups its values mostly lie above the enthalpies. On r²SCAN+rVV10's structures the four shares were 4, 8, 50 and 52% in HSE06-D3(BJ); 11, 10, 39 and 46% in rev-vdW-DF2; 43, 42, 41 and 53% in RPBE; 4, 5, 35 and 24% in ωB97M-V.", "Energies are electronic ones, extrapolated to no smearing, with no zero-point, thermal or entropy terms and no spin–orbit coupling. They hold for this slab and coverage, and the slab's size wasn't varied for this case."], "doubts": ["An amorphous surface has many unlike sites, and this is one site of one small model.", "Some of these results are doubtful; see the notes after them."], "reacting_bonds": {"site_and_mechanism": "H goes to a terminal F of the same Al atom", "bonds_to_form": ["O110–Al1", "H109–F51"], "bonds_to_break": ["H109–O116"], "bonds_free_to_break_or_stay": ["F51–Al1"]}, "outcome": "Two saddles were found on the path.", "values": [{"quantity": "barrier", "definition": "The energy of saddle 2 less that of the adsorbed complex. It's the path's largest rise from a minimum to a later saddle. The path itself starts 0.99 eV above the latter, and no barrier between those two was calculated.", "eV": {"r²SCAN+rVV10": 2.83, "HSE06-D3(BJ)": 2.8, "rev-vdW-DF2": 2.91, "RPBE": 3.43, "ωB97M-V": 2.78}, "agreement": "The slab's 4 methods with dispersion span 0.13 eV, or 5% of r²SCAN+rVV10's value.", "zero_point_term_to_add_eV": {"r²SCAN+rVV10": -0.13}}, {"quantity": "saddle's energy from the gas", "definition": "The energy of saddle 2 less that of the reactants apart. It's negative where the saddle lies below the gas's level.", "eV": {"r²SCAN+rVV10": 0.67, "HSE06-D3(BJ)": 0.75, "rev-vdW-DF2": 0.93, "RPBE": 2.16, "ωB97M-V": 0.62}, "agreement": "The slab's 4 methods with dispersion agree on the sign, and span 0.31 eV, or 46% of r²SCAN+rVV10's value. RPBE, without dispersion, has the same sign as r²SCAN+rVV10."}, {"quantity": "reverse barrier, with further reactions", "definition": "The energy of saddle 2 less that of the path's end. It's the largest such rise on the way back from the path's end. It isn't that of the equation as written, since other bonds have changed too (in the path's end, F56–H109 formed).", "eV": {"r²SCAN+rVV10": 0.13, "HSE06-D3(BJ)": 0.14, "rev-vdW-DF2": 0.11, "RPBE": 0.16, "ωB97M-V": 0.13}, "agreement": "The slab's 4 methods with dispersion span 0.03 eV, or 23% of r²SCAN+rVV10's value.", "zero_point_term_to_add_eV": {"r²SCAN+rVV10": -0.04}}, {"quantity": "adsorption energy", "definition": "The energy of the adsorbed complex less that of the reactants apart. It's negative where the gas binds, before it reacts. The whole face wasn't searched.", "eV": {"r²SCAN+rVV10": -2.16, "HSE06-D3(BJ)": -2.05, "rev-vdW-DF2": -1.98, "RPBE": -1.27, "ωB97M-V": -2.17}, "agreement": "The slab's 4 methods with dispersion agree on the sign, and span 0.19 eV, or 9% of r²SCAN+rVV10's value. RPBE, without dispersion, has the same sign as r²SCAN+rVV10."}, {"quantity": "reaction energy", "definition": "The energy of the products apart less that of the reactants apart. It's negative where the step releases energy. The surface after was relaxed from this path's end, and may not be in its lowest form.", "eV": {"r²SCAN+rVV10": 0.22, "HSE06-D3(BJ)": 0.14, "rev-vdW-DF2": 0.43, "RPBE": 1.44, "ωB97M-V": 0.13}, "agreement": "The slab's 4 methods with dispersion agree on the sign, and span 0.30 eV, or 136% of r²SCAN+rVV10's value. RPBE, without dispersion, has the same sign as r²SCAN+rVV10."}, {"quantity": "reaction energy before anything leaves, with further reactions", "definition": "The energy of the path's end less that of the reactants apart. It isn't that of the equation as written, since other bonds have changed too (in the path's end, F56–H109 formed).", "eV": {"r²SCAN+rVV10": 0.55, "HSE06-D3(BJ)": 0.61, "rev-vdW-DF2": 0.81, "RPBE": 2.0, "ωB97M-V": 0.49}, "agreement": "The slab's 4 methods with dispersion agree on the sign, and span 0.32 eV, or 58% of r²SCAN+rVV10's value. RPBE, without dispersion, has the same sign as r²SCAN+rVV10."}, {"quantity": "desorption energy of what leaves, with further reactions", "definition": "The energy of the products apart less that of the path's end. It includes the surface's relaxation afterwards, and no barrier to it was searched for. It isn't that of the equation as written, since other bonds have changed too (in the path's end, F56–H109 formed).", "eV": {"r²SCAN+rVV10": -0.33, "HSE06-D3(BJ)": -0.47, "rev-vdW-DF2": -0.38, "RPBE": -0.56, "ωB97M-V": -0.36}, "agreement": "The slab's 4 methods with dispersion agree on the sign, and span 0.14 eV, or 42% of r²SCAN+rVV10's value. RPBE, without dispersion, has the same sign as r²SCAN+rVV10.", "zero_point_term_to_add_eV": {"r²SCAN+rVV10": -0.02}}, {"quantity": "reaction energy once the surface has settled", "definition": "The same equation's energy, with the surface after in the lowest form that a separate search found for the ligand on that atom. It was relaxed by DFT, at a cutoff of 570 eV throughout, and no path to it was calculated. This record's doubts don't cover that form. It counts from the lower form of the starting surface, and not from the path's own. In that form, 1 of the surface's own O has changed site. That state's energy includes this, on which the methods can differ much. Any moves count from a rebuilt surface, 0.21 eV below the prepared one in r²SCAN+rVV10, in which the Al atom has 4 F and 2 O as neighbours. An O and an F have also traded sites about 5 Å from that atom, which gives 0.05 eV of that gain.", "eV": {"r²SCAN+rVV10": -0.95, "rev-vdW-DF2": -0.8, "RPBE": -0.08, "HSE06-D3(BJ)": -1.03, "ωB97M-V": -1.0}, "agreement": "The slab's 4 methods with dispersion agree on the sign, and span 0.23 eV, or 24% of r²SCAN+rVV10's value. RPBE, without dispersion, has the same sign as r²SCAN+rVV10."}], "rate_constants": {"about": "log₁₀ of rates in s⁻¹ over one saddle at one site, by harmonic transition-state theory. Each takes its method's energies, and r²SCAN+rVV10's quantum vibrations of the atoms that the zero-point terms cover, with those under 50 cm⁻¹ raised to that. The spread is that of the methods with dispersion. It isn't the whole error, since tunnelling, other paths, anharmonic motion and the other atoms' entropy are left out. None is given where a barrier is too low for the theory, or from a molecule that the method binds by under 3kT. They haven't been checked against measurements, and aren't rates of growth or etching.", "tables": [{"of": "From the adsorbed complex over saddle 2. The molecule can desorb instead, so this doesn't rank gases by how readily they react.", "rates": [{"celsius": 150, "log10_per_second": {"r²SCAN+rVV10": -19.7, "HSE06-D3(BJ)": -19.3, "rev-vdW-DF2": -20.6, "RPBE": -26.8, "ωB97M-V": -19.1}, "spread_in_decades": 1.5}, {"celsius": 250, "log10_per_second": {"r²SCAN+rVV10": -13.5, "HSE06-D3(BJ)": -13.2, "rev-vdW-DF2": -14.2, "RPBE": -19.3, "ωB97M-V": -13.0}, "spread_in_decades": 1.2}, {"celsius": 350, "log10_per_second": {"r²SCAN+rVV10": -9.3, "HSE06-D3(BJ)": -9.0, "rev-vdW-DF2": -9.9, "RPBE": -14.1, "ωB97M-V": -8.9}, "spread_in_decades": 1.0}]}]}, "states": {"about": "All of these are r²SCAN+rVV10's, unless a key names another method. An atom's number is its place in the cell, and a bonded neighbour is any atom within about 1.3 times the sum of the covalent radii, which at a saddle can be a mere contact. Energies count from the surface before the step, with any arriving gas far away. An imaginary wavenumber is from DFT's curvature along a direction that the optimiser's model gave, so its size is a lower limit. Stiff vibrations are the harmonic ones above 1300 cm⁻¹, of the atoms around the reacting bonds alone. A slab's gap and edges are those of the whole thin slab at its k-points, surface states and underside included, so they aren't the material's own. Where a molecule has no bound empty level, its LUMO is a state of its box. The dipole is the whole cell's, and is positive where its positive end is on top.", "in_order": [{"state": "the surface before the step", "is": "a minimum", "lengths_Å": {"F51–Al1": 1.69}, "bonded_neighbours_Å": {"Al1": "F51 1.69, F59 1.93, F38 1.98, F57 2.08, O92 1.82, O83 1.91", "F51": "Al1 1.69"}, "bader_charges_e": {"Al1": 2.63, "F51": -0.89}, "gap_eV": {"r²SCAN+rVV10": 4.65, "HSE06-D3(BJ)": 5.74}, "band_edges_from_the_vacuum_eV": {"r²SCAN+rVV10": {"highest_filled": -7.95, "lowest_empty": -3.31}, "HSE06-D3(BJ)": {"highest_filled": -8.81, "lowest_empty": -3.07}}, "dipole_e_Å": -0.02}, {"state": "the arriving gas", "is": "a molecule of C₅H₈O₂", "lengths_Å": {"H109–O116": 1.03}, "stiff_vibrations_per_cm": [1336, 1555, 1634, 2609], "bonded_neighbours_Å": {"H109": "O116 1.03", "O110": "C111 1.25", "O116": "H109 1.03, C114 1.31"}, "bader_charges_e": {"H109": 0.64, "O110": -1.2, "O116": -1.2}, "homo_lumo_gap_eV": {"r²SCAN+rVV10": 4.08, "HSE06-D3(BJ)": 4.96}}, {"state": "the adsorbed complex", "is": "a minimum off the path, the lowest that was found with the gas whole, which may lie at another site", "energy_eV": -2.16, "lengths_Å": {"H109–O116": 0.98, "O110–Al35": 1.81, "C111–Al35": 2.8}, "stiff_vibrations_per_cm": [1382, 1390, 1516, 3543], "bonded_neighbours_Å": {"Al35": "O104 1.81, O110 1.81, O102 1.83, F41 1.81, F37 1.83", "H109": "O116 0.98", "O110": "C111 1.29, Al35 1.81", "C111": "O110 1.29, C113 1.40, C112 1.48", "O116": "H109 0.98, C114 1.30"}, "bader_charges_e": {"Al35": 2.62, "H109": 0.65, "O110": -1.36, "C111": 0.78, "O116": -1.16, "sum over the atoms from the gas": 0.05}, "gap_eV": {"r²SCAN+rVV10": 3.15, "HSE06-D3(BJ)": 4.32}, "dipole_e_Å": 1.39, "other_bonds_since_the_reactants": "Al17–F54 and Al35–O110 formed, and Al35–F54 parted"}, {"state": "the path's start", "is": "a minimum", "energy_eV": -1.17, "lengths_Å": {"O110–Al1": 2.61, "H109–F51": 3.0, "H109–O116": 0.98, "F51–Al1": 1.67}, "other_bonds_since_the_reactants": "Al3–O110 and Al17–F57 formed, and Al1–F57 and Al3–F57 parted"}, {"state": "saddle 1", "is": "a saddle", "energy_eV": -0.46, "lengths_Å": {"O110–Al1": 2.42, "H109–F51": 1.76, "H109–O116": 0.98, "F51–Al1": 1.68}, "angles_deg": {"F51–Al1–O110": 89, "O116–H109–F51": 153, "Al1–F51–H109": 97}, "imaginary_wavenumber_per_cm": 65, "stiff_vibrations_per_cm": [1376, 1418, 1514, 3537], "bonded_neighbours_Å": {"Al1": "F51 1.68, F38 1.96, F59 1.96, O92 1.76, O83 1.84", "F51": "Al1 1.68", "H109": "O116 0.98", "O110": "C111 1.29, Al3 1.92", "O116": "H109 0.98, C114 1.30"}, "bader_charges_e": {"Al1": 2.62, "F51": -0.87, "H109": 0.66, "O110": -1.37, "O116": -1.18}, "gap_eV": {"r²SCAN+rVV10": 3.24, "HSE06-D3(BJ)": 4.41}, "dipole_e_Å": 1.16, "other_bonds_since_the_reactants": "Al3–O110 and Al17–F57 formed, and Al1–F57 parted"}, {"state": "intermediate 1", "is": "a minimum", "energy_eV": -0.47, "lengths_Å": {"O110–Al1": 2.33, "H109–F51": 1.63, "H109–O116": 0.99, "F51–Al1": 1.69}, "other_bonds_since_the_reactants": "Al3–O110 and Al17–F57 formed, and Al1–F57 parted"}, {"state": "saddle 2", "is": "a saddle", "energy_eV": 0.67, "lengths_Å": {"O110–Al1": 1.98, "H109–F51": 1.05, "H109–O116": 1.77, "F51–Al1": 1.79}, "angles_deg": {"F51–Al1–O110": 96, "O116–H109–F51": 127, "Al1–F51–H109": 126}, "imaginary_wavenumber_per_cm": 669, "stiff_vibrations_per_cm": [1331, 1671, 2005], "bonded_neighbours_Å": {"Al1": "O92 1.76, O83 1.92, O110 1.98, F51 1.79, F59 1.88, F38 1.98", "F51": "H109 1.05, Al1 1.79", "H109": "F51 1.05", "O110": "C111 1.36, Al3 1.91, Al1 1.98", "O116": "C114 1.23"}, "bader_charges_e": {"Al1": 2.63, "F51": -0.84, "H109": 0.77, "O110": -1.44, "O116": -1.19}, "gap_eV": {"r²SCAN+rVV10": 4.05, "HSE06-D3(BJ)": 5.07}, "dipole_e_Å": 0.94, "other_bonds_since_the_reactants": "Al3–O110 and Al17–F57 formed, and Al1–F57 parted"}, {"state": "the path's end", "is": "a minimum", "energy_eV": 0.55, "lengths_Å": {"O110–Al1": 1.98, "H109–F51": 1.2, "H109–O116": 2.26, "F51–Al1": 1.75}, "stiff_vibrations_per_cm": [1336, 1629, 1699], "bonded_neighbours_Å": {"Al1": "F51 1.75, F59 1.88, F38 2.03, O92 1.78, O83 1.94, O110 1.98", "F51": "H109 1.20, Al1 1.75", "H109": "F56 1.10, F51 1.20", "O110": "C111 1.36, Al3 1.89, Al1 1.98", "O116": "C114 1.22"}, "bader_charges_e": {"Al1": 2.63, "F51": -0.84, "H109": 0.76, "O110": -1.44, "O116": -1.19}, "gap_eV": {"r²SCAN+rVV10": 3.79, "HSE06-D3(BJ)": 5.07}, "dipole_e_Å": 0.87, "other_bonds_since_the_reactants": "Al3–O110, Al17–F57 and F56–H109 formed, and Al1–F57 parted"}, {"state": "the surface after the step", "is": "a minimum", "lengths_Å": {"O110–Al1": 2.08}, "stiff_vibrations_per_cm": [1333, 1507], "bonded_neighbours_Å": {"Al1": "O92 1.79, O116 1.80, O83 1.88, O110 2.08, F38 1.91, F59 1.97", "O110": "C111 1.33, Al3 1.83, Al1 2.08", "O116": "C114 1.28, Al1 1.80"}, "bader_charges_e": {"Al1": 2.62, "O110": -1.44, "O116": -1.35}, "gap_eV": {"r²SCAN+rVV10": 3.28, "HSE06-D3(BJ)": 4.46}, "band_edges_from_the_vacuum_eV": {"r²SCAN+rVV10": {"highest_filled": -6.77, "lowest_empty": -3.49}, "HSE06-D3(BJ)": {"highest_filled": -7.61, "lowest_empty": -3.15}}, "dipole_e_Å": 0.89, "other_bonds_since_the_reactants": "Al1–O116, Al3–O110 and Al17–F57 formed, and Al1–F57 and Al3–F57 parted"}, {"state": "the leaving gas", "is": "a molecule of HF", "lengths_Å": {"H109–F51": 0.92}, "stiff_vibrations_per_cm": [4091], "bonded_neighbours_Å": {"F51": "H109 0.92", "H109": "F51 0.92"}, "bader_charges_e": {"F51": -0.72, "H109": 0.72}, "homo_lumo_gap_eV": {"r²SCAN+rVV10": 9.74, "HSE06-D3(BJ)": 10.74}}]}, "structures": {"about": "Positions in Å of the reacting groups and the atoms that hold them, with the vacuum along +z. The minima and saddles are r²SCAN+rVV10's. The slab is periodic in its plane, so two bonded atoms may be printed a cell apart.", "the path's start": "Al1 8.33 4.34 13.12; Al3 8.18 7.33 13.72; F38 10.26 4.73 13.21; F51 8.61 3.01 14.09; F56 7.62 1.18 15.73; F59 6.57 4.74 13.92; O83 7.49 3.69 11.66; O92 8.24 5.96 12.39; H109 7.38 5.09 15.88; O110 8.66 6.08 15.03; C111 9.69 5.80 15.79; C112 10.94 6.56 15.62; C113 9.60 4.80 16.75; C114 8.43 4.13 17.10; C115 8.39 3.05 18.10; O116 7.26 4.42 16.58; H117 11.81 6.03 16.01; H118 10.85 7.52 16.15; H119 11.10 6.86 14.58; H120 10.50 4.53 17.28; H121 7.53 3.17 18.76; H122 9.31 2.99 18.67; H123 8.24 2.12 17.55", "saddle 1": "Al1 8.36 4.41 13.18; Al3 8.32 7.35 13.76; F38 10.30 4.72 13.31; F51 8.53 3.13 14.24; F56 7.78 1.08 15.69; F59 6.54 4.71 13.84; O83 7.55 3.71 11.69; O92 8.35 6.00 12.43; H109 7.34 3.66 15.42; O110 8.50 5.94 15.05; C111 8.96 5.92 16.26; C112 9.84 7.03 16.71; C113 8.63 4.95 17.22; C114 7.61 4.00 17.27; C115 7.21 3.37 18.56; O116 6.87 3.60 16.28; H117 10.06 6.96 17.77; H118 9.37 7.98 16.49; H119 10.77 7.01 16.14; H120 9.13 5.09 18.17; H121 6.13 3.42 18.66; H122 7.70 3.83 19.41; H123 7.47 2.31 18.50", "saddle 2": "Al1 8.29 4.53 13.34; Al3 8.30 7.33 13.74; F38 10.26 4.66 13.27; F51 8.65 3.06 14.28; F56 7.85 1.23 15.43; F59 6.47 4.69 13.83; O83 7.54 3.70 11.78; O92 8.31 6.01 12.37; H109 8.04 2.62 15.02; O110 8.53 5.80 14.84; C111 8.90 5.73 16.15; C112 10.03 6.61 16.55; C113 8.28 4.97 17.09; C114 7.12 4.10 17.00; C115 6.27 4.01 18.24; O116 6.82 3.44 16.01; H117 10.31 6.42 17.59; H118 9.75 7.66 16.45; H119 10.89 6.46 15.90; H120 8.65 5.13 18.10; H121 5.39 3.41 18.04; H122 5.99 5.01 18.59; H123 6.85 3.55 19.04", "the path's end": "Al1 8.29 4.50 13.37; Al3 8.31 7.30 13.74; F38 10.31 4.72 13.31; F51 8.69 3.04 14.23; F56 7.84 1.28 15.35; F59 6.47 4.67 13.81; O83 7.54 3.70 11.76; O92 8.32 5.98 12.38; H109 8.15 2.26 14.96; O110 8.52 5.79 14.85; C111 8.96 5.68 16.14; C112 10.17 6.48 16.48; C113 8.36 4.95 17.11; C114 7.15 4.14 17.08; C115 6.45 3.98 18.41; O116 6.71 3.59 16.08; H117 10.52 6.24 17.48; H118 9.96 7.55 16.43; H119 10.97 6.30 15.76; H120 8.81 5.06 18.09; H121 5.57 3.35 18.30; H122 6.17 4.96 18.81; H123 7.13 3.53 19.14"}, "notes_on_the_results": {"doubts": ["The path's start lies 0.99 eV above the adsorbed complex. No path up to it was converged, so a higher saddle may lie there.", "What leaves is still bonded at the path's end (Al1–F51), yet its leaving costs little or nothing. The surface's rearrangement afterwards probably hides that cost, so the desorption energy and the largest rise may be far too low.", "By the adsorbed complex, Al17–F54 formed too. The equation doesn't show that, and the energies include it.", "By the path's end, F56–H109 formed too. The equation doesn't show that, and the energies include it.", "Another proposed path, which might be lower, came to nothing in DFT. It reacted in another way first.", "The highest saddle lies 1.0 eV above the top of the potential's best path. Either the potential is that far off here, or DFT has lost a lower route.", "The potential also found a route to the products apart with no saddle, whose top it puts at -0.3 eV, so the gas may be able to leave without crossing this one.", "At the path's start F57 has already moved 4.0 Å, and bonded to a new metal atom. That move's saddle wasn't sought, and may be the higher one.", "DFT also converged a saddle 0.99 eV lower, on a proposed path that it didn't follow. That may belong to only a part of the step or lead to a poorer product, or the barrier may be that much lower.", "In the adsorbed complex, from which the barrier counts, the gas is bonded to Al35 and not to the reacting site. It binds there by 2.16 eV in r²SCAN+rVV10, so much of that value may be its release, and not the reaction's own barrier.", "This path leaves the surface 1.38 eV above its lowest form, so its reaction energy, and any rise to its products, overstate what the exchange has to cost from this start."]}, "run_times": ["search for a molecule's low forms with the learned potential OrbMol-v2, 2 runs (2 to 15 atoms): 16 to 105 s each on 8 vCPUs (AMD EPYC).", "search for the step's paths with the learned potential PET-MAD and D3(BJ) (123 atoms): 3,801 s on 16 vCPUs (Intel Xeon).", "r²SCAN+rVV10 relaxation, with the learned potential PET-MAD choosing the steps, 19 runs (108 to 123 atoms): 36 to 380 s each on 16 vCPUs (AMD EPYC, AMD EPYC 9755, Intel Xeon, Intel Xeon 6975P-C).", "r²SCAN+rVV10 single point, with a search for lower electronic states, 24 runs (108 to 123 atoms): 53 to 483 s each on 16 vCPUs (AMD EPYC, AMD EPYC 9755, Intel Xeon).", "r²SCAN+rVV10 relaxation of a molecule in the DFT code, with the learned potential PET-MAD choosing the steps, 3 runs (2 to 15 atoms): 15 to 29 s each on 8 vCPUs (AMD EPYC).", "r²SCAN+rVV10 single point of a molecule in the DFT code, with a search for lower electronic states, 5 runs (2 to 15 atoms): 14 to 48 s each on 8 vCPUs (AMD EPYC).", "r²SCAN+rVV10 search for saddles and their ends in the DFT code, with the learned potential PET-MAD choosing the steps (123 atoms): 5,302 s on 16 vCPUs (Intel Xeon).", "rev-vdW-DF2 single point of a molecule in the DFT code, with a search for lower electronic states, 4 runs (2 to 15 atoms): 17 to 31 s each on 8 vCPUs (AMD EPYC).", "RPBE single point of a molecule in the DFT code, with a search for lower electronic states, 4 runs (2 to 15 atoms): 9 to 18 s each on 8 vCPUs (AMD EPYC).", "HSE06-D3(BJ) single point of a molecule in the DFT code, with a search for lower electronic states, 3 runs (2 to 15 atoms): 19 to 57 s each on 8 vCPUs (AMD EPYC, Intel Xeon).", "ωB97M-V single point of a molecule in the DFT code, with a search for lower electronic states, 3 runs (2 to 15 atoms): 50 to 111 s each on 8 vCPUs (AMD EPYC).", "rev-vdW-DF2 single point, with a search for lower electronic states, 4 runs (108 to 123 atoms): 51 to 96 s each on 16 vCPUs (AMD EPYC, AMD EPYC 9755, Intel Xeon).", "RPBE single point, with a search for lower electronic states, 4 runs (108 to 123 atoms): 22 to 55 s each on 16 vCPUs (AMD EPYC, AMD EPYC 9755).", "HSE06-D3(BJ) single point, with a search for lower electronic states (108 atoms): 13 s on one H200.", "ωB97M-V single point, with a search for lower electronic states (108 atoms): 27 s on one H200.", "rev-vdW-DF2 single points on 5 structures in the DFT code, with a search for lower electronic states (123 atoms): 632 s on 16 vCPUs (Intel Xeon).", "RPBE single points on 5 structures in the DFT code, with a search for lower electronic states (123 atoms): 372 s on 16 vCPUs (AMD EPYC).", "HSE06-D3(BJ) single points on 5 structures in the DFT code, with a search for lower electronic states (123 atoms): 89 s on one H100.", "ωB97M-V single points on 5 structures in the DFT code, with a search for lower electronic states (123 atoms): 171 s on one H100.", "r²SCAN+rVV10 force constants by finite differences in the DFT code, 7 runs (108 to 123 atoms): 481 to 1,513 s each on 16 vCPUs (AMD EPYC, AMD EPYC 9755, Intel Xeon).", "r²SCAN+rVV10 force constants by finite differences in the DFT code, 2 runs (2 to 15 atoms): 42 to 205 s each on 8 vCPUs (AMD EPYC).", "search for bound states with the learned potential PET-MAD and D3(BJ), 2 runs (123 atoms): 402 to 544 s each on 16 vCPUs (AMD EPYC, AMD EPYC 9755).", "HSE06-D3(BJ) single point, with a search for lower electronic states, 2 runs (108 to 123 atoms): 13 to 18 s each on one H100.", "ωB97M-V single point, with a search for lower electronic states, 2 runs (108 to 123 atoms): 32 to 38 s each on one H100.", "search for low forms with the learned potential PET-MAD and D3(BJ), 5 runs (104 to 121 atoms): 1,458 to 4,035 s each on 16 vCPUs (AMD EPYC, Intel Xeon).", "search for low forms with the learned potential PET-MAD and D3(BJ) (108 atoms): 3,454 s on 32 vCPUs (AMD EPYC).", "HSE06-D3(BJ) single point, with a search for lower electronic states (121 atoms): 476 s on 16 vCPUs (Intel Xeon).", "ωB97M-V single point, with a search for lower electronic states (121 atoms): 1,007 s on 16 vCPUs (Intel Xeon).", "r²SCAN+rVV10 relaxation of a molecule in the DFT code, with the learned potential OrbMol-v2 choosing the steps, 2 runs (2 to 15 atoms): 12 to 28 s each on 16 vCPUs (AMD EPYC).", "HSE06-D3(BJ) single point of a molecule in the DFT code, with a search for lower electronic states (15 atoms): 13 s on one H200.", "ωB97M-V single point of a molecule in the DFT code, with a search for lower electronic states (15 atoms): 21 s on one H200."]}